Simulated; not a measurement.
{"formula": "CuAl5Te8", "space_group": "C2", "property": "refractive index and optical absorption", "method": {"name": "r²SCAN+rVV10 by independent particles, moved to HSE06's gap, without excitons, local fields, phonons or spin–orbit coupling", "program": "dft", "known_error": "In our tests on 54 crystals with direct gaps over 1.2 eV, it missed the refractive index measured below the gap by 3% on average, while Abbe numbers were about a quarter too high, and absorption near the edge was often only half the measured."}, "notes": ["If p, d or f levels of Te form a band edge, spin–orbit coupling mixes them, which can brighten a weak or forbidden transition, though not one that parity forbids, and can shrink the spread between polarisations.", "The onsets share the error of HSE06's gap. In our tests on 80 compounds of Cu or Ag, HSE06 missed the measured gap by 0.35 eV on average, and was usually too narrow.", "The remaining notes are on the crystal's structure and ground state.", "r²SCAN+rVV10 puts Cu's and Ag's filled d levels too high, so such a compound's gap is typically 0.6 to 1.1 eV too narrow, and can close.", "With spin–orbit coupling a gap in r²SCAN+rVV10 is usually too narrow, so it needn't be nearer the real one than the gap without."], "caution": "Some of these results are doubtful; see the notes after them.", "structure": {"cell": {"a": 8.445, "b": 11.824, "c": 8.45, "beta": 89.91}, "sites": [["Cu", "2a", 0, 0, 0], ["Al", "2a", 0, 0.488, 0], ["Al", "2b", 0, 0.0107, 0.5], ["Al", "2b", 0, 0.499, 0.5], ["Al", "4c", 0.237, 0.2493, 0.7545], ["Te", "4c", 0.009, 0.6318, 0.7524], ["Te", "4c", 0.0194, 0.1299, 0.2441], ["Te", "4c", 0.243, 0.8686, 0.9879], ["Te", "4c", 0.2466, 0.8678, 0.5146]], "relaxed_in": "r²SCAN+rVV10", "starting_structure": "a guess, made by putting other elements into another crystal's structure, and relaxing or resizing it with learned potentials"}, "values": {"refractive_index_at_long_wavelengths": 2.76, "electronic_permittivity": 7.63, "refractive_index_at_589_nm": 3.09, "refractive_index_at_589_nm_by_polarisation": {"along c": 3.06, "along a": 3.09, "along b": 3.11}, "birefringence_at_long_wavelengths": 0.012, "birefringence_at_589_nm": 0.052, "abbe_number": null, "onset_of_direct_absorption_at_1_per_μm_eV": 2.22, "onset_above_band_gap_eV": 0.58, "onset_of_direct_absorption_at_10_per_μm_eV": 2.92, "direct_absorption_at_589_nm_per_μm": 0.67, "efficiency_of_an_ideal_solar_cell_0.5_μm_thick_by_direct_absorption_percent": 14.4}, "ground_state": {"method": "r²SCAN+rVV10", "program": "dft", "energy_above_hull_meV_per_atom": 0, "magnetic_order": "none"}, "notes_on_the_results": {"notes": ["Every transition is moved up by 0.45 eV, which makes the least direct gap 1.64 eV, as in HSE06. That is also its band gap.", "The transition across r²SCAN+rVV10's least direct gap, at Γ, is weak: its Kane energy 2|p|²/m is 0.04 eV, as a mean over polarisations. The first transition at that point whose mean Kane energy is 1 eV or more lies 0.97 eV higher.", "Direct absorption that is under 1 per μm, but can still matter in a thick piece, begins at the least direct gap of 1.64 eV.", "Some polarisation reaches 1 per μm at 2.14 eV, and at 2.40 eV all of them do, a spread of 0.26 eV. The first polarisation lies along b and the last at 11° from c, 90° apart.", "Up to 9 eV, the mean ε₂, smoothed, has a peak of 15 at 5.4 eV.", "Light of 589 nm lies above the direct gap, so the index there is the real part of a complex one, which we haven't tested and which can change fast with the wavelength. The mean index rises by 0.3009 from 656 to 486 nm, for an Abbe number of 6.9, which doesn't count, since the crystal absorbs at or near those wavelengths.", "Sunlight (AM1.5G) offers 24.4 mA/cm² above the band gap of 1.64 eV, of which a film 500 nm thick on a mirror, with no reflection at its front, absorbs 11.9. With only the radiative loss of a perfect absorber with that gap, a film's efficiency would be 14.4%.", "Spin–orbit coupling, which is left out, narrows the least direct gap by 0.18 eV, and may move the onsets by as much. The absorption at 589 nm could then be much stronger."]}, "run_times": {"this_property": ["HSE06 single point with band energies (14 atoms, 45 k-points, bands at 4 k-points): 55 s on 32 vCPUs (AMD EPYC).", "r²SCAN+rVV10 single point with independent-particle optics, 2 runs (14 atoms, 45 k-points): 60 s (1 k-point for the optics, 23 empty bands) and 17 min (74 empty bands) on 4 vCPUs (AMD EPYC).", "Together these used 1.7 vCPU-hours."]}}